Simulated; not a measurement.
{"formula": "Sb2Se3", "space_group": "Pnma", "property": "a dopant's or impurity's charge states, levels and formation energy", "of": {"defect": "Ta on Sb's site", "site": ["Sb", "4c", 0.3552, 0.25, 0.9615]}, "series": ["Guests on Sb's site in Sb2Se3 (Pnma)", "Ta on Sb's site in different crystals"], "results": {"r²SCAN+rVV10": {"method": {"name": "r²SCAN+rVV10 supercell at one k-point, searched from several starting structures in PBEsol, corrected for its size, and set against HSE06's band edges, with the energies of the states that are stable or nearly so from a larger supercell of 120 atoms at four k-points", "program": "VASP 6.6.1 for the supercells and the alignment of the band edges, and our DFT code for the host's permittivities, gap in HSE06 and competing phases, with our own scripts for the search, the relaxations and the size correction", "known_error": "As it's run here, against 33 measured levels of 4d and 5d metals on a site (21 in Si or Ge), this method was 0.18 eV off on average, or 14% of the gap (35% at worst), and mostly too high, where guessing mid-gap is 26% off. Any that it didn't find in the gap (5) count as at its edge. That passed our mark. The tests of the method as it's run here weren't blind: the calculation, and our rules for which values count, were refined after results on those cases had been seen, though nothing was fitted to them. Formation energies were checked only for 8 interstitial 3d metals in Si, and were 0.43 eV (16%) from measured ones on average, and mostly too low.", "formation_energies": "They are VASP's, all lowered by 0.01 eV, which is our DFT code's difference from it on single points at a charge of +2, each with its own elements. That is because VASP's PAW files here are lighter."}, "values": {"stable_charges": null, "transition_levels": [{"charges": "+2/+1", "above_valence_band_eV": 1.1, "below_conduction_band_eV": 0.31}, {"charges": "+1/0", "above_valence_band_eV": null, "below_conduction_band_eV": null}, {"charges": "0/-2", "above_valence_band_eV": null, "below_conduction_band_eV": null}], "formation_energy_with_fermi_level_at_valence_band_top_eV": {"+2": -0.45, "+1": 0.66, "0": null, "-1": 3.03, "-2": 4.03}, "formation_energy_with_fermi_level_in_mid_gap_eV": null, "growth_for_these_energies": {"favours_the_defect": "most", "chemical_potentials_from_elements_at_0_K_eV": {"Ta": -1.85, "Sb": 0.0}, "in_equilibrium_with": ["elemental Sb", "solid TaSe₂ from the Materials Project"]}, "unpaired_electrons": {"+2": 0, "+1": 1, "0": 0, "-2": 0}}, "bader_charges": {"method": "Bader's partition of r²SCAN+rVV10's density in our DFT code, on VASP's structures and spins, in units of e. They are usually much smaller than formal charges.", "by_the_cell's_charge": {"+2": {"guest": 1.85, "atom_that_it_replaces": 1.0, "nearest_neighbours": [{"element": "Se", "count": 5, "mean_charge": -0.7, "in_the_perfect_crystal": -0.67}]}, "+1": {"guest": 1.82, "atom_that_it_replaces": 1.0, "nearest_neighbours": [{"element": "Se", "count": 6, "mean_charge": -0.74, "in_the_perfect_crystal": -0.67}]}, "−2": {"guest": 1.81, "atom_that_it_replaces": 1.0, "nearest_neighbours": [{"element": "Se", "count": 5, "mean_charge": -0.76, "in_the_perfect_crystal": -0.67}]}}}, "second_code": {"method": "Our DFT code repeated the stable states in r²SCAN+rVV10 as single points on VASP's structures and spins, with its own PAW files and its own energies of the elements. It then searched each for a lower electronic state, with the spin free and the atoms held. The structures, the band edges, any change in a larger supercell and any hydrogen-like estimate are taken from the first calculation, so those aren't checked.", "levels_above_valence_band": {"(+2/+1)": {"VASP_eV": 1.1, "dft_eV": 1.1, "difference_as_percent_of_the_gap": 0.1}}, "search_by_charge": {"+2": "It found no state more than 0.05 eV lower.", "+1": "It found no state more than 0.05 eV lower.", "−2": "It found no state more than 0.05 eV lower."}}, "g0w0": {"method": "Our DFT code ran G₀W₀ from r²SCAN, without spin–orbit coupling, on the host's own cell, with a k-mesh of 4×2×2, and on the defect's closed shells, with the supercell's 60 sites and one k-point. A closed shell's quasiparticle gives the level with the atoms held, and our own code corrects that for the cell's size, taking its charge as a point. VASP's energy of the relaxation that follows is added where an electron leaves, and subtracted where one arrives. A level that takes several electrons at once is the mean of its steps. These levels weren't converged in the cell's size or checked against measurements, and a d or f level can depend strongly on the functional from which G₀W₀ starts.", "levels": {"(+2/+1)": {"r²SCAN+rVV10's_level_as_percent_of_HSE06's_gap": 78, "G₀W₀'s_level_above_its_valence_band_eV": 1.13, "as_percent_of_its_gap": 81, "steps": [{"from_charge": 2, "to_charge": 1, "G₀W₀'s_level_with_the_atoms_held_eV": 1.33, "r²SCAN+rVV10's_relaxation_energy_eV": 0.27, "change_in_a_larger_supercell_eV": 0.07}]}}}}, "HSE06": {"method": {"name": "HSE06 supercell at one k-point, with the atoms relaxed from where r²SCAN+rVV10 left them after a search in PBEsol, and corrected for its size, with r²SCAN+rVV10's changes of energy in a larger supercell of 120 atoms at four k-points", "program": "Our DFT code, after the semilocal runs in VASP 6.6.1, with our own scripts for the search, the relaxations and the size correction", "known_error": "As it's run here, against 33 measured levels of 4d and 5d metals on a site (21 in Si or Ge), this method was 0.12 eV off on average, or 10% of the gap (32% at worst), and mostly too high, where guessing mid-gap is 26% off. Any that it didn't find in the gap (6) count as at its edge. That passed our mark. The tests of the method as it's run here weren't blind: the calculation, and our rules for which values count, were refined after results on those cases had been seen, though nothing was fitted to them."}, "values": {"host_band_gap_eV": 1.44, "stable_charges": null, "transition_levels": [{"charges": "+2/+1", "above_valence_band_eV": 1.05, "below_conduction_band_eV": 0.4}, {"charges": "+1/-2", "above_valence_band_eV": null, "below_conduction_band_eV": null}], "capture_of_a_carrier": {"check_of_the_relaxation_energy": {"method": "r²SCAN+rVV10 in VASP, on its own structures, corrected for each cell's size", "in_the_first_supercell_at_one_k_point_eV": 0.12, "in_120_atoms_with_four_k_points_eV": 0.24}, "doubt": "In r²SCAN+rVV10 a larger supercell with four k-points makes the relaxation energy 100% higher. Neither cell's value is known to be right. This capture's own is the first cell's, so it and the distance, Huang–Rhys factor, barrier and emission that go with it can't be trusted. The zero-phonon line doesn't depend on it.", "charge_before": 1, "captures": "hole", "zero_phonon_line_eV": 1.05, "relaxation_energy_eV": 0.1, "huang_rhys_factor": null, "classical_barrier_to_nonradiative_capture_eV": null, "emission_peak_if_radiative_eV": null, "emission_width_at_300_K_eV": null}}}, "DD-RSH-CAM": {"method": {"name": "DD-RSH-CAM supercell at one k-point, with the atoms relaxed from where r²SCAN+rVV10 left them after a search in PBEsol, and corrected for its size, with r²SCAN+rVV10's changes of energy in a larger supercell of 120 atoms at four k-points", "program": "Our DFT code, after the semilocal runs in VASP 6.6.1, with our own scripts for the search, the relaxations and the size correction", "known_error": "As it's run here, against 31 measured levels of 4d and 5d metals on a site (21 in Si or Ge), this method was 0.17 eV off on average, or 13% of the gap (32% at worst), and mostly too high, where guessing mid-gap is 25% off. Any that it didn't find in the gap (6) count as at its edge. That passed our mark. It gave no value for 2 more. The tests of the method as it's run here weren't blind: the calculation, and our rules for which values count, were refined after results on those cases had been seen, though nothing was fitted to them."}, "values": {"host_band_gap_eV": 1.37, "stable_charges": null, "transition_levels": [{"charges": "+2/+1", "above_valence_band_eV": 1.0, "below_conduction_band_eV": 0.37}, {"charges": "+1/-2", "above_valence_band_eV": null, "below_conduction_band_eV": null}], "capture_of_a_carrier": {"check_of_the_relaxation_energy": {"method": "r²SCAN+rVV10 in VASP, on its own structures, corrected for each cell's size", "in_the_first_supercell_at_one_k_point_eV": 0.12, "in_120_atoms_with_four_k_points_eV": 0.24}, "doubt": "In r²SCAN+rVV10 a larger supercell with four k-points makes the relaxation energy 100% higher. Neither cell's value is known to be right. This capture's own is the first cell's, so it and the distance, Huang–Rhys factor, barrier and emission that go with it can't be trusted. The zero-phonon line doesn't depend on it.", "charge_before": 1, "captures": "hole", "zero_phonon_line_eV": 1.0, "relaxation_energy_eV": 0.09, "huang_rhys_factor": null, "classical_barrier_to_nonradiative_capture_eV": null, "emission_peak_if_radiative_eV": null, "emission_width_at_300_K_eV": null}}}}, "explaining_quantities": {"about": "These are for the first supercell, and the charges that came out stable, except those whose energy is only an estimate. Each functional relaxes from the last one's structure, and stops once it's predicted to gain under 8 meV more (16 in r²SCAN, after its first step), so distances may be a few hundredths of an Å off its own minimum, or still the last one's. One k-point can split bonds that should be equal, by as much as 6% for a soft centre in a narrow gap, and so a splitting of that size doesn't show a real distortion. A guest's move off its site may be false too. Orbitals are Kohn–Sham ones at the supercell's one k-point, which misses the band edges, and count from that functional's own valence-band top with no correction for the cell's charge, so they aren't transition levels. The nearest atoms needn't all be bonded.", "host_band_edges_on_r²SCAN+rVV10's_structure_with_the_mean_potentials_aligned": {"r²SCAN+rVV10": {"valence_band_top_eV": 0.0, "conduction_band_bottom_eV": 1.09}, "HSE06": {"valence_band_top_eV": -0.21, "conduction_band_bottom_eV": 1.21}}, "host_static_permittivity_in_r²SCAN_principal_values": [12.8, 101.4, 108.6], "r²SCAN+rVV10": {"moments_and_shares": "within VASP's atomic spheres", "nearest_atoms_of_the_replaced_atom_Å": {"Se": [2.6, 2.8, 2.81, 2.99, 3.01]}, "by_charge": {"+2": {"is_settled": false, "nearest_atoms_Å": {"Se": [2.35, 2.56, 2.56, 2.63, 2.63]}, "guest_off_its_site_Å": 0.62, "largest_move_of_a_host_atom_Å": 0.39, "the_cell's_moment_μB": 0, "highest_filled_orbital": {"eV": -0.02, "percent_on_the_guest": 0}, "lowest_empty_orbital": {"eV": 1.04, "percent_on_the_guest": 36}}, "+1": {"is_settled": false, "nearest_atoms_Å": {"Se": [2.56, 2.61, 2.61, 2.64, 2.66, 2.68]}, "guest_off_its_site_Å": 0.29, "largest_move_of_a_host_atom_Å": 0.95, "the_cell's_moment_μB": 1, "moment_on_the_guest_μB": 0.5, "highest_filled_orbital": {"eV": 0.77, "percent_on_the_guest": 53}, "lowest_empty_orbital": {"eV": 1.22, "percent_on_the_guest": 32}}, "-2": {"is_settled": false, "nearest_atoms_Å": {"Se": [2.36, 2.47, 2.48, 2.62, 2.67]}, "guest_off_its_site_Å": 0.69, "largest_move_of_a_host_atom_Å": 1.33, "the_cell's_moment_μB": 0, "highest_filled_orbital": {"eV": 0.05, "percent_on_the_guest": 1}, "lowest_empty_orbital": {"eV": 1.33, "percent_on_the_guest": 13}}}}, "HSE06": {"moments_and_shares": "Hirshfeld's and Voronoi's, in our DFT code", "nearest_atoms_of_the_replaced_atom_Å": {"Se": [2.58, 2.79, 2.8, 2.97, 2.99]}, "by_charge": {"+2": {"is_settled": false, "nearest_atoms_Å": {"Se": [2.33, 2.55, 2.55, 2.61, 2.62]}, "guest_off_its_site_Å": 0.64, "largest_move_of_a_host_atom_Å": 0.4, "the_cell's_moment_μB": 0, "highest_filled_orbital": {"eV": -0.02, "percent_on_the_guest": 0}, "lowest_empty_orbital": {"eV": 1.42, "percent_on_the_guest": 22}}, "+1": {"is_settled": false, "nearest_atoms_Å": {"Se": [2.55, 2.62, 2.63, 2.63, 2.64, 2.66]}, "guest_off_its_site_Å": 0.29, "largest_move_of_a_host_atom_Å": 0.99, "the_cell's_moment_μB": 1, "moment_on_the_guest_μB": 0.68, "highest_filled_orbital": {"eV": 0.72, "percent_on_the_guest": 42}, "lowest_empty_orbital": {"eV": 1.65, "percent_on_the_guest": 16}}, "-2": {"is_settled": false, "nearest_atoms_Å": {"Se": [2.34, 2.44, 2.5, 2.61, 2.64]}, "guest_off_its_site_Å": 0.7, "largest_move_of_a_host_atom_Å": 1.4, "the_cell's_moment_μB": 0, "highest_filled_orbital": {"eV": 0.01, "percent_on_the_guest": 1}, "lowest_empty_orbital": {"eV": 1.75, "percent_on_the_guest": 5}}}}, "DD-RSH-CAM": {"moments_and_shares": "Hirshfeld's and Voronoi's, in our DFT code", "nearest_atoms_of_the_replaced_atom_Å": {"Se": [2.58, 2.79, 2.8, 2.98, 3.0]}, "by_charge": {"+2": {"is_settled": false, "nearest_atoms_Å": {"Se": [2.34, 2.55, 2.55, 2.62, 2.62]}, "guest_off_its_site_Å": 0.63, "largest_move_of_a_host_atom_Å": 0.41, "the_cell's_moment_μB": 0, "highest_filled_orbital": {"eV": -0.03, "percent_on_the_guest": 0}, "lowest_empty_orbital": {"eV": 1.35, "percent_on_the_guest": 21}}, "+1": {"is_settled": false, "nearest_atoms_Å": {"Se": [2.56, 2.62, 2.63, 2.63, 2.64, 2.66]}, "guest_off_its_site_Å": 0.3, "largest_move_of_a_host_atom_Å": 0.96, "the_cell's_moment_μB": 1, "moment_on_the_guest_μB": 0.68, "highest_filled_orbital": {"eV": 0.68, "percent_on_the_guest": 41}, "lowest_empty_orbital": {"eV": 1.57, "percent_on_the_guest": 17}}, "-2": {"is_settled": false, "nearest_atoms_Å": {"Se": [2.35, 2.47, 2.48, 2.61, 2.65]}, "guest_off_its_site_Å": 0.69, "largest_move_of_a_host_atom_Å": 1.37, "the_cell's_moment_μB": 0, "highest_filled_orbital": {"eV": 0.08, "percent_on_the_guest": 1}, "lowest_empty_orbital": {"eV": 1.67, "percent_on_the_guest": 7}}}}}, "structure": {"host": {"relaxed_in": "r²SCAN+rVV10", "relaxed_by": "our DFT code", "cell": {"a": 12.011, "b": 3.989, "c": 11.609}, "sites": [["Sb", "4c", 0.0304, 0.25, 0.171], ["Sb", "4c", 0.3552, 0.25, 0.9615], ["Se", "4c", 0.0531, 0.25, 0.6286], ["Se", "4c", 0.2104, 0.25, 0.3061], ["Se", "4c", 0.3721, 0.25, 0.5542]], "starting_structure": "a measured one from the Crystallography Open Database"}, "defect_in_r²SCAN+rVV10": {"supercell_vectors_Å": [[0.0, 0.0, -11.609], [0.0, -11.966, 0.0], [-12.011, 0.0, 0.0]], "the_16_nearest_atoms_from_the_guest_by_charge_Å": {"+2, not settled": [["Se", 2.08, -0.01, -1.09], ["Se", -1.21, 1.75, -1.43], ["Se", -1.22, -1.76, -1.4], ["Se", 0.43, 1.79, 1.88], ["Se", 0.42, -1.77, 1.9], ["Sb", 2.99, -2.03, 1.2], ["Sb", 3.0, 2.06, 1.18], ["Sb", 0.86, 1.97, -3.27], ["Sb", 0.84, -2.01, -3.28], ["Se", -3.27, 1.94, 1.29], ["Sb", -0.57, -3.99, 0.23], ["Sb", -0.57, 3.99, 0.23], ["Se", -3.3, -2.04, 1.29], ["Se", 1.83, -4.01, -0.83], ["Se", 1.84, 4.01, -0.83], ["Se", -0.4, -0.02, -4.56]], "+1, not settled": [["Se", 2.31, -0.04, -1.12], ["Se", -2.32, 0.92, 0.78], ["Se", 0.85, -1.82, 1.67], ["Se", -0.87, -1.88, -1.64], ["Se", -0.76, 1.82, -1.78], ["Se", 0.96, 1.8, 1.74], ["Sb", -0.07, 3.92, -0.01], ["Se", -2.81, -2.63, 1.12], ["Sb", -0.06, -4.03, 0.01], ["Sb", 3.44, 1.95, 0.84], ["Sb", 3.43, -2.0, 0.81], ["Sb", 1.39, 1.89, -3.33], ["Sb", 1.28, -2.04, -3.31], ["Se", -1.77, -0.53, 4.1], ["Sb", -3.82, -0.55, 2.4], ["Se", 2.32, 3.94, -1.06]], "-2, not settled": [["Se", 2.07, 0.02, -1.13], ["Se", 0.36, -1.62, 1.83], ["Se", -1.33, -1.55, -1.42], ["Se", 0.35, 1.87, 1.8], ["Se", -1.2, 1.93, -1.39], ["Sb", -0.5, -3.69, 0.26], ["Sb", 0.97, 2.13, -3.07], ["Sb", 2.97, 2.11, 1.3], ["Sb", 0.98, -1.93, -3.4], ["Se", -3.31, 2.21, 1.17], ["Sb", -0.67, 4.13, 0.2], ["Se", -3.51, -1.96, 1.35], ["Se", 1.77, -3.87, -1.0], ["Se", -0.47, 0.2, -4.38], ["Sb", 3.9, -1.8, 1.56], ["Se", 1.79, 4.19, -0.82]]}}}, "notes": {"on all the methods": ["Charges from +2 to −2 were calculated, in a supercell of 60 atoms whose images lie 11.6 Å apart. There, at one mean-value k-point, away from Γ, VASP relaxed 146 defect structures with PBEsol, and then, with r²SCAN+rVV10, the best at each charge that the defect held. A relaxation stops, often at its first step in the second functional, once it is predicted to gain under 4 meV more in the first or 8 meV in the second (16 after its first step), and that gain is counted. One that runs out of steps may have up to 50 meV left. The size correction (after Kumagai and Oba) uses a static permittivity of 13 to 109 by axis. Of the structures in PBEsol, 60 began from random distortions on the reported site, at charges of +2, +1, 0, −1 and −2, and 20 of these came to no usable end. Where PBEsol left other forms near the best there, the lowest few were relaxed in r²SCAN+rVV10 too. Last, five in PBEsol began from the best structure of a nearby charge. That stage, with its finds carried to nearby charges, lowered the first supercell's own state by 0.27 eV at +1 and 0.06 eV at −1. Since the first supercell's size can decide between close structures, two more of them, at charges of +1 and 0, were relaxed in r²SCAN+rVV10 in a larger one too. No clearly lower state came of that. Each of two sites of Sb had its own search through the charges. The numbers here are for the site Sb2, on which the defect costs least in r²SCAN+rVV10, to within 0.05 eV, at a charge of −2.", "The levels on the other site are only for information, and are from r²SCAN+rVV10's energies in the first supercell, counted from HSE06's valence-band top.", "Only the nearest neighbours are listed, so longer bonds may be left out.", "An element's sites are numbered in the order in which the structure lists them.", "Every value leaves out spin–orbit coupling, which in r²SCAN+rVV10 narrows the host's gap by 0.09 eV (8%). It is strong in the 5d shell of Ta, so any level or spin that involves that shell is less sure.", "The host was relaxed with its symmetry kept. On a coarser k-mesh that both codes took, VASP's gap with the supercell's PAW files differs from our DFT code's in HSE06 by −0.030 eV (−2.1%), and in DD-RSH-CAM by −0.054 eV (−4.0%). The conduction-band bottom is set by our DFT code's gap, so depths below it from VASP's cells would change by as much against VASP's own.", "DD-RSH-CAM's share of exact exchange comes from the electronic permittivity in r²SCAN, and wasn't made self-consistent. Fitted to the screening in the random-phase approximation on r²SCAN's bands, its inverse range is 1.19 Å⁻¹.", "The search can still miss a lower structure. In 91 settled defects of a random sample, twelve further random starting structures at each charge that they held lowered the least energy at some Fermi level by over 0.1 eV in 11, in r²SCAN's first supercell. The median of those falls was 0.4 eV (17% of the gap), and the largest 1.9 eV. Counting unstable charges too, 27 of 424 states fell by over 0.1 eV. This record's values include no such further random structures.", "At a charge of +1 and −1, the stage with random starts replaced the search's earlier state, for a gain of under 0.5 eV. That earlier state may not have gone on to any larger supercell or hybrid, where it could be the lower. ", "To scale any error here, 0.1 eV is 7.1% of this crystal's gap in HSE06. The tests and other runs of ours that the methods' notes cite mostly used earlier builds of the programs."], "on r²SCAN+rVV10": ["Aligned by the mean electrostatic potential, HSE06's valence-band top lies 0.21 eV below r²SCAN+rVV10's, and its conduction-band bottom 0.12 eV above r²SCAN+rVV10's, whose gap is 1.09 eV with the supercell's settings. Unless it is said below, a deep level stays put while those edges move, so its depth changes by that edge's shift.", "With r²SCAN+rVV10, VASP also relaxed the states that are stable or nearly so in a larger supercell, of 120 atoms whose images lie 16.7 Å apart, and corrected them likewise. That changed their energies by −0.07 eV at +2, +0.01 eV at +1, +0.07 eV at 0, +0.13 eV at −1 and +0.41 eV at −2. In that cell they and the perfect crystal were last relaxed with four k-points in place of one, which by itself changed their energies by up to 0.03 eV. The results include those changes, while the structures and the relaxation that follows a capture are the first cell's. Any other charge takes the change of the nearest one that was repeated. Counting from the valence-band top, the first cell alone gave (+2/−2) at 1.00 eV. Not all of that is settled. A still larger cell might move (+1/−2) by up to as much again, either way.", "At a charge of +2, it has 5 Se at 2.35 to 2.63 Å, where Sb had 5 Se at 2.60 to 2.99 Å, and lies 0.6 Å off the site. At a charge of +1, with one unpaired electron and 62% of the atoms' spin on one Ta, it has 6 Se at 2.56 to 2.68 Å, where Sb had 5 Se at 2.60 to 2.99 Å, and lies 0.3 Å off the site, and one Se atom has moved 1.0 Å towards the defect's site. At a charge of −2, it has 5 Se at 2.36 to 2.67 Å, where Sb had 5 Se at 2.60 to 2.99 Å, and lies 0.7 Å off the site, and 3 Sb atoms have moved 1.1 to 1.3 Å off their sites.", "At a charge of 0 it or the atoms near it can rearrange, but the best such structure that was found misses being stable by 0.12 eV where it comes nearest: it has 6 Se at 2.50 to 2.69 Å, where Sb had 5 Se at 2.60 to 2.99 Å, and lies 0.3 Å off the site, and one Se atom has moved 1.3 Å towards the defect's site.", "At a charge of −2 the defect can capture a hole from the valence-band top, which frees 1.00 eV. Its luminescence isn't settled, since with the atoms held the charge of −1 didn't stay on the defect, so these numbers are only for information. The atoms then move, by 36.5 amu^½ Å in mass-weighted distance, and give 0.53 eV to phonons, so the emission peaks at 0.47 eV. Of that relaxation, 0.04 eV is the correction for the cell's size, mostly for the ions' polarisation beyond it. The motion and its forces are only those within the cell. Any error in HSE06's gap passes into these energies. So this capture's relaxation probably includes a step from one well to another, which one pair of parabolas doesn't describe, and no phonon energy, Huang–Rhys factor, barrier or width is given. This capture is at the level (−1/−2), 1.00 eV above the valence-band top and 0.41 eV below the conduction-band bottom. That isn't among the levels above, since the state at a charge of −1 misses being stable by 0.12 eV where it comes nearest. In that state, with one unpaired electron and 64% of the atoms' spin on one Ta, it has 6 Se at 2.51 to 2.68 Å, where Sb had 5 Se at 2.60 to 2.99 Å, and lies 0.3 Å off the site, and one Se atom has moved 1.3 Å towards the defect's site.", "At a charge of +2, +1, 0, −1 and −2 at least one starting structure didn't settle, or moved atoms too far out for this cell, and is left out. Where Ta has a partly filled d or f shell, its levels are less sure, since r²SCAN misplaces such a shell.", "The closed shell at a charge of 0 came out unstable beside a stable open one, from whose structure it may not have been started. So a lower form or spin of it may have been missed, and its energy and levels aren't settled. That charge may be the lowest in mid-gap, so the energy there isn't settled.", "These numbers aren't settled, and are only for information. The charges that came out stable are +2, +1 and −2. With the Fermi level at the valence-band top, the formation energy came out at 1.90 eV at a charge of 0. Counted from the valence-band top, the runs put the level (+1/−2) at 1.12 eV. In mid-gap the formation energy came out at 0.97 eV.", "With the Fermi level less than 0.22 eV above the valence-band top its energy is below zero, so it would form until it had pushed the Fermi level back.", "The chemical potentials rest on energies at 0 K in r²SCAN+rVV10, by our DFT code, of the elements, the host and any competing phases, each relaxed within its symmetry and searched for lower magnetic states in small cells. Those phases were picked from lists of known and predicted crystals by earlier calculations and learned potentials' estimates, so one may have been missed. Unmeasured cells that seem to be only the host with a little of the guest weren't counted."], "on HSE06": ["Our DFT code then relaxed the perfect cell and five of the defect's structures in HSE06, on the same lattice but without dispersion forces. The perfect cell's atoms moved by up to 0.03 Å, which gained 0.14 eV, and the defect's structures were given the same moves beforehand. The valence-band top and the gap of 1.44 eV are HSE06's by our DFT code for the crystal's own cell, whose atoms were relaxed likewise, but on a k-mesh and with its symmetry kept. That widened the gap by 0.03 eV.", "The study in r²SCAN has these doubts. The closed shell at a charge of 0 came out unstable beside a stable open one, from whose structure it may not have been started. So a lower form or spin of it may have been missed, and its energy and levels aren't settled. That charge may be the lowest in mid-gap, so the energy there isn't settled. The hybrid started only from its structures, so a level beside a charge of 0 isn't settled here either.", "At each structure's end our DFT code searched for a lower electronic state, with the net spin free. The atoms were held in that search, so it can miss a state that is lower only once they have moved. For the states that count it found none more than 0.03 eV lower.", "With r²SCAN+rVV10, VASP also relaxed the states that are stable or nearly so in a larger supercell, of 120 atoms whose images lie 16.7 Å apart, and corrected them likewise. That changed their energies by −0.07 eV at +2, +0.01 eV at +1, +0.07 eV at 0, +0.13 eV at −1 and +0.41 eV at −2. In that cell they and the perfect crystal were last relaxed with four k-points in place of one, which by itself changed their energies by up to 0.03 eV. HSE06 wasn't run in that cell, and its energies at those charges are given the same changes. A still larger cell might move a level by up to as much again, either way. Any other charge takes the change of the nearest one that was repeated.", "As the Fermi level rises through the gap, the defect's charge seems to go from +2 to +1, then −2. (+2/+1) lies 1.05 eV above the valence-band top and 0.40 eV below the conduction-band bottom. (+1/−2) isn't settled, and came out 1.20 eV above the valence-band top and 0.24 eV below the conduction-band bottom. It takes more than one electron at once (negative U), and there the charge 0 lies 0.23 eV higher and −1 lies 0.14 eV higher.", "Not all of that study's levels are settled.", "At a charge of +2, it has 5 Se at 2.33 to 2.62 Å, where Sb had 5 Se at 2.57 to 2.98 Å, and lies 0.6 Å off the site. At a charge of +1, with one unpaired electron and 67% of the atoms' spin on one Ta, it has 6 Se at 2.55 to 2.66 Å, where Sb had 5 Se at 2.57 to 2.98 Å, and lies 0.3 Å off the site, and one Se atom has moved 1.0 Å towards the defect's site. At a charge of −2, it has 5 Se at 2.34 to 2.64 Å, where Sb had 5 Se at 2.57 to 2.98 Å, and lies 0.7 Å off the site, and 3 Sb atoms have moved 1.2 to 1.4 Å off their sites.", "At a charge of 0 it can rearrange, but the best such structure that was found misses being stable by 0.23 eV where it comes nearest: it has 6 Se at 2.48 to 2.67 Å, where Sb had 5 Se at 2.57 to 2.98 Å, and lies 0.3 Å off the site, and one Se atom has moved 1.4 Å towards the defect's site.", "The defect's own relaxation in HSE06 gained 0.02 eV at +2, 0.05 eV at +1, 0.05 eV at 0, 0.04 eV at −1 and 0.15 eV at −2.", "At a charge of +1 the defect can capture a hole from the valence-band top, which frees 1.05 eV. The atoms then move, by 22.3 amu^½ Å in mass-weighted distance, and give 0.10 eV to phonons. By the forces that set off that motion, the phonons' mean energy is 19 meV. Any error in HSE06's gap passes into these energies. This isn't the light of a transition within Ta's own d or f shells, which wasn't calculated. This hybrid's light, as it's calculated here, wasn't checked against measurement. In r²SCAN+rVV10 a larger supercell with four k-points makes the relaxation energy 100% higher. Neither cell's value is known to be right. This capture's own is the first cell's, so it and the distance, Huang–Rhys factor, barrier and emission that go with it can't be trusted. The zero-phonon line doesn't depend on it.", "At a charge of +2, +1, 0, −1 and −2 at least one starting structure didn't settle, or moved atoms too far out for this cell, and is left out. Where Ta has a partly filled d or f shell, its levels are less sure, since its starting structures and spins come from semilocal functionals, and a hybrid too can misplace such a shell. That near the conduction-band bottom, and at so high a charge, (+1/−2) may not lie in the gap at all, given the error of the correction for the cell's size."], "on DD-RSH-CAM": ["Our DFT code then relaxed the perfect cell and five of the defect's structures in DD-RSH-CAM, on the same lattice but without dispersion forces. The perfect cell's atoms moved by up to 0.03 Å, which gained 0.07 eV, and the defect's structures were given the same moves beforehand. The valence-band top and the gap of 1.37 eV are DD-RSH-CAM's by our DFT code for the crystal's own cell, whose atoms were relaxed likewise, but on a k-mesh and with its symmetry kept. That widened the gap by 0.02 eV. DD-RSH-CAM's share of exact exchange falls from 100% at short range to 7% at long range, which is the inverse of the crystal's electronic permittivity, and is half way between at 0.4 Å.", "The study in r²SCAN has these doubts. The closed shell at a charge of 0 came out unstable beside a stable open one, from whose structure it may not have been started. So a lower form or spin of it may have been missed, and its energy and levels aren't settled. That charge may be the lowest in mid-gap, so the energy there isn't settled. The hybrid started only from its structures, so a level beside a charge of 0 isn't settled here either.", "At each structure's end our DFT code searched for a lower electronic state, with the net spin free. The atoms were held in that search, so it can miss a state that is lower only once they have moved. For the states that count it found none more than 0.03 eV lower.", "With r²SCAN+rVV10, VASP also relaxed the states that are stable or nearly so in a larger supercell, of 120 atoms whose images lie 16.7 Å apart, and corrected them likewise. That changed their energies by −0.07 eV at +2, +0.01 eV at +1, +0.07 eV at 0, +0.13 eV at −1 and +0.41 eV at −2. In that cell they and the perfect crystal were last relaxed with four k-points in place of one, which by itself changed their energies by up to 0.03 eV. DD-RSH-CAM wasn't run in that cell, and its energies at those charges are given the same changes. A still larger cell might move a level by up to as much again, either way. Any other charge takes the change of the nearest one that was repeated.", "As the Fermi level rises through the gap, the defect's charge seems to go from +2 to +1, then −2. (+2/+1) lies 1.00 eV above the valence-band top and 0.37 eV below the conduction-band bottom. (+1/−2) isn't settled, and came out 1.19 eV above the valence-band top and 0.18 eV below the conduction-band bottom. It takes more than one electron at once (negative U), and there the charge 0 lies 0.17 eV higher and −1 lies 0.04 eV higher.", "Counting from the valence-band top, the study from r²SCAN+rVV10's energies, in HSE06's gap of 1.4 eV, has (+2/+1) at 1.10 eV; (+1/−2) at 1.12 eV. That puts (+2/+1) 0.31 eV and (+1/−2) 0.29 eV below HSE06's conduction-band bottom. Not all of that study's levels are settled.", "At a charge of +2, it has 5 Se at 2.34 to 2.62 Å, where Sb had 5 Se at 2.57 to 2.98 Å, and lies 0.6 Å off the site. At a charge of +1, with one unpaired electron and 66% of the atoms' spin on one Ta, it has 6 Se at 2.56 to 2.66 Å, where Sb had 5 Se at 2.57 to 2.98 Å, and lies 0.3 Å off the site, and one Se atom has moved 1.0 Å towards the defect's site. At a charge of −2, it has 5 Se at 2.35 to 2.65 Å, where Sb had 5 Se at 2.57 to 2.98 Å, and lies 0.7 Å off the site, and 3 Sb atoms have moved 1.2 to 1.4 Å off their sites.", "At a charge of 0 it can rearrange, but the best such structure that was found misses being stable by 0.17 eV where it comes nearest: it has 6 Se at 2.48 to 2.68 Å, where Sb had 5 Se at 2.57 to 2.98 Å, and lies 0.3 Å off the site, and one Se atom has moved 1.4 Å towards the defect's site.", "The defect's own relaxation in DD-RSH-CAM gained 0.01 eV at +2, 0.04 eV at +1, 0.03 eV at 0, 0.03 eV at −1 and 0.06 eV at −2.", "At a charge of +1 the defect can capture a hole from the valence-band top, which frees 1.00 eV. The atoms then move, by 22.3 amu^½ Å in mass-weighted distance, and give 0.09 eV to phonons. By the forces that set off that motion, the phonons' mean energy is 19 meV. Any error in DD-RSH-CAM's gap passes into these energies. This isn't the light of a transition within Ta's own d or f shells, which wasn't calculated. This hybrid's light, as it's calculated here, wasn't checked against measurement. In r²SCAN+rVV10 a larger supercell with four k-points makes the relaxation energy 100% higher. Neither cell's value is known to be right. This capture's own is the first cell's, so it and the distance, Huang–Rhys factor, barrier and emission that go with it can't be trusted. The zero-phonon line doesn't depend on it.", "At a charge of +2, +1, 0, −1 and −2 at least one starting structure didn't settle, or moved atoms too far out for this cell, and is left out. Where Ta has a partly filled d or f shell, its levels are less sure, since its starting structures and spins come from semilocal functionals, and a hybrid too can misplace such a shell. That near the conduction-band bottom, and at so high a charge, (+1/−2) may not lie in the gap at all, given the error of the correction for the cell's size."]}, "run_times": ["HSE06 single point, with a search for lower states, in our DFT code, 2 runs (60 atoms): 157 to 223 s each on 8 vCPUs (AMD EPYC, Intel Xeon).", "HSE06 relaxation, with a search for lower states, in our DFT code, 7 runs (60 atoms): 258 to 1,490 s each on 8 vCPUs (AMD EPYC, Intel Xeon).", "HSE06 band edges of the host in our DFT code (20 atoms): 21 s on 16 vCPUs (AMD EPYC).", "HSE06 relaxation of the host's own cell in our DFT code (20 atoms): 90 s on 8 vCPUs (AMD EPYC).", "HSE06 band edges of the host in our DFT code (20 atoms): 42 s on 8 vCPUs (Intel Xeon).", "DD-RSH-CAM single point, with a search for lower states, in our DFT code, 2 runs (60 atoms): 234 to 271 s each on 8 vCPUs (AMD EPYC, Intel Xeon).", "DD-RSH-CAM relaxation, with a search for lower states, in our DFT code, 6 runs (60 atoms): 269 to 1,911 s each on 8 vCPUs (AMD EPYC, Intel Xeon).", "DD-RSH-CAM band edges of the host in our DFT code (20 atoms): 33 s on 16 vCPUs (AMD EPYC).", "DD-RSH-CAM relaxation of the host's own cell in our DFT code (20 atoms): 147 s on 8 vCPUs (AMD EPYC).", "DD-RSH-CAM band edges of the host in our DFT code (20 atoms): 92 s on 8 vCPUs (AMD EPYC).", "HSE06 single point of a reference in our DFT code, 2 runs (1 to 2 atoms): 13 to 18 s each on 8 vCPUs (AMD EPYC).", "r²SCAN+rVV10 single point, with a search for lower states, in our DFT code, 4 runs (60 atoms): 104 to 203 s each on 8 vCPUs (AMD EPYC, Intel Xeon).", "r²SCAN+rVV10 single point of a reference in our DFT code, 2 runs (1 to 2 atoms): 7 to 10 s each on 8 vCPUs (AMD EPYC, Intel Xeon).", "G₀W₀ of the host in our DFT code (20 atoms): 87 s on 16 vCPUs (Intel Xeon).", "G₀W₀ of a doped supercell in our DFT code (60 atoms): 145 s on 16 vCPUs (Intel Xeon)."]}